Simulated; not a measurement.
{"formula": "Ga2Si2O7", "space_group": "P2_1/c", "property": "Seebeck coefficient against doping and temperature", "of": {"carriers": "electrons"}, "method": {"name": "Boltzmann equation at a constant relaxation time, on r²SCAN's bands with spin–orbit coupling", "program": "The DFT code and BoltzTraP2 26.3.1", "known_error": "In our only tests with gaps over 1 eV in r²SCAN, on three oxides and TiCoSb, whose gaps reach 2.2 eV, it fell short of all 14 measured coefficients, typically by a third. Our checks add no k-points between the lines that a note describes, so a value can occasionally be off by several times what they show, above all where many bands cross near an edge, as in a supercell."}, "notes": ["Each mass is that of one parabolic band with as many electrons and the same conductivity or Seebeck coefficient.", "The values without an axis are for grains of all orientations side by side. In so low a symmetry the axes are the conductivity's principal ones, which are found anew at each doping and temperature.", "While one sign of carrier conducts, the coefficient depends on how the relaxation time changes with energy, and not on its length. The second set of values has scattering in proportion to the density of states, which in doped crystals missed measurements by more, nearly always falling short, and sometimes had the wrong sign.", "The highest power factor is sought among the dopings of 10¹⁷ to 10²¹ per cm³ that give the coefficient the carriers' own sign, and leave the Fermi level within 0.5 eV of the gap.", "Doping only moves the Fermi level in the static crystal's bands, which is crude at 10²¹ per cm³. Phonon drag and polarons are left out, and whether the crystal can be so doped or so heated isn't calculated.", "The remaining notes are on the crystal's structure and ground state.", "The gap in r²SCAN is typically 20 to 30% too narrow, by our tests."], "caution": "The crystal's structure or ground state is in some doubt; see the notes after the results.", "values": {"net_doping_per_cm3": [1e+18, 1e+19, 1e+20, 1e+21], "seebeck_coefficient_microvolt_per_K": {"300 K": [-378, -189, -57, null], "600 K": [-468, -273, -106, null], "900 K": [-521, -325, -146, null]}, "seebeck_coefficient_with_scattering_by_density_of_states_microvolt_per_K": {"300 K": [-333, -150, -35, null], "600 K": [-420, -228, -72, null], "900 K": [-472, -276, -104, null]}, "seebeck_coefficient_by_axis_microvolt_per_K": {"best conducting": {"300 K": [-378, -190, -57, null], "600 K": [-468, -274, -107, null], "900 K": [-522, -326, -146, null]}, "second": {"300 K": [-377, null, -57, null], "600 K": [-468, -273, -106, null], "900 K": [-521, -325, -146, null]}, "third": {"300 K": [-377, -189, -57, null], "600 K": [-467, -273, -106, null], "900 K": [-521, -324, -145, null]}}, "conductivity_over_relaxation_time_1e18_per_ohm_m_s": {"300 K": [0.068, 0.68, 6.4, null], "600 K": [0.066, 0.66, 6.3, null], "900 K": [0.064, 0.64, 6.2, null]}, "conductivity_over_relaxation_time_by_axis_1e18_per_ohm_m_s": {"best conducting": {"300 K": [0.072, 0.72, 6.8, null], "600 K": [0.07, 0.7, 6.7, null], "900 K": [0.068, 0.68, 6.6, null]}, "second": {"300 K": [0.07, null, 6.6, null], "600 K": [0.068, 0.67, 6.4, null], "900 K": [0.066, 0.65, 6.3, null]}, "third": {"300 K": [0.063, 0.63, 5.9, null], "600 K": [0.061, 0.61, 5.8, null], "900 K": [0.059, 0.59, 5.7, null]}}, "fermi_level_above_the_conduction_band_bottom_eV": {"300 K": [-0.05, 0.02, 0.18, null], "600 K": [-0.15, -0.02, 0.17, null], "900 K": [-0.28, -0.09, 0.15, null]}, "conductivity_mass_in_electron_masses": {"300 K": [0.41, 0.42, 0.44, null], "600 K": [0.42, 0.43, 0.44, null], "900 K": [0.44, 0.44, 0.45, null]}, "seebeck_mass_in_electron_masses": {"300 K": [0.41, 0.41, 0.41, null], "600 K": [0.41, 0.41, 0.42, null], "900 K": [0.41, 0.41, 0.42, null]}, "highest_power_factor_over_relaxation_time_1e10_W_per_m_K2_s": {"300 K": null, "600 K": 7.3, "900 K": 13}, "doping_at_that_power_factor_per_cm3": {"300 K": null, "600 K": 6e+19, "900 K": 1e+20}, "seebeck_coefficient_at_that_power_factor_microvolt_per_K": {"300 K": null, "600 K": -134, "900 K": -136}, "gap_of_these_bands_eV": 4.62}, "structure": {"cell": {"a": 4.74, "b": 9.414, "c": 5.525, "beta": 102.31}, "sites": [["Ga", "4e", 0.3486, 0.1823, 0.6462], ["Si", "4e", 0.152, 0.6014, 0.3321], ["O", "2a", 0, 0, 0], ["O", "4e", 0.1029, 0.2091, 0.3102], ["O", "4e", 0.2991, 0.5085, 0.1506], ["O", "4e", 0.4044, 0.7018, 0.502]], "relaxed_in": "r²SCAN", "starting_structure": "a calculated one from the Alexandria database"}, "ground_state": {"method": "r²SCAN", "program": "dft", "energy_above_hull_meV_per_atom": 32, "magnetic_order": "none"}, "notes_on_the_results": {"notes": ["The bands have a gap of 4.62 eV, against a gap of 4.62 eV without spin–orbit coupling.", "Within 0.3 eV of their bottom, the conduction bands have minima at Γ (one valley).", "The sums count the calculated bands' states within 1.2 eV of the band edges, with BoltzTraP2's limit on the Fermi function's argument (fd._FD_XMAX) set to 60. For the second set, our script finds the mean squared velocity at each energy in bins of 0.005 meV, on up to eight randomly shifted k-meshes.", "BoltzTraP2 interpolated the bands from 646 k-points that symmetry leaves distinct, and misses further points near the edges by about 2 meV. The crystal's lattice planes lie up to 9.4 Å apart, so each k-point near a band edge was put on a line of 12 across the zone, at right angles to those planes. As a check, the sums were repeated with lines of half as many, and with a Fourier series that is smoother from one line to the next, each time with other random shifts. That changes the given tables of Seebeck coefficients and conductivities by 5% or less, with a coefficient's size taken as at least 86 μV/K and at most 500. Any that it changes by over 5%, or doesn't give, is null, as is an axis's coefficient wherever its conductivity is. So is any mass or power factor that rests on one, or itself changes by over 10%, or whose best doping isn't settled.", "A Seebeck coefficient is also null where the Fermi level would lie over 0.5 eV beyond the gap, which wasn't calculated.", "The remaining notes are on the crystal's structure and ground state.", "Learned potentials relaxed some other structures of this formula and put them higher, and DFT didn't calculate them, so one may still be lower."]}, "run_times": {"this_property": ["r²SCAN+SOC single point with band energies, 5 runs (22 atoms, 40 k-points): from 31 s (bands at 58 k-points) to 2.8 min (bands at 229 k-points) on 16 vCPUs, summing to 7.1 min.", "BoltzTraP2, band interpolation and Boltzmann transport, 3 runs (22 atoms, 14 bands): from 21 s (646 irreducible k-points) to 23 s (408 irreducible k-points) on 4 vCPUs (AMD EPYC), summing to 66 s.", "BoltzTraP2, band interpolation and search for valleys (22 atoms, 14 bands, 194 irreducible k-points): 4 s on 4 vCPUs (AMD EPYC).", "Together these used 2.0 vCPU-hours."]}}